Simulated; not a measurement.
{"formula": "NbW4Mo", "space_group": "C2/m", "property": "electric field gradients and quadrupole couplings", "method": {"name": "r²SCAN", "program": "dft", "known_error": "In our tests on 74 crystals, 83 quadrupole couplings of various elements lay typically 10% from the measured ones, and within 25% four times in five, though small ones can be far off."}, "notes": ["The gradients are for atoms at rest. Vzz is the tensor's principal value of largest size. A coupling is the size of eQVzz/h, for the isotope's tabulated quadrupole moment Q (Stone, IAEA, INDC(NDS)-0833, 2021). A site's number counts its element's sites in the structure's order.", "Spin–orbit coupling is left out, which can move the gradients at and beside W. In our tests it moved some heavy elements' by next to nothing, and Bi's in Bi₂Se₃ by over half.", "We haven't compared a gradient at W1 and W2 with measurement, so the known error doesn't cover it."], "caution": "Some of these results are doubtful; see the notes after them.", "structure": {"cell": {"a": 9.554, "b": 4.506, "c": 5.506, "beta": 125.17}, "sites": [["Nb", "2a", 0, 0, 0], ["W", "4i", 0.3313, 0, 0.6647], ["W", "4i", 0.3353, 0, 0.1684], ["Mo", "2c", 0, 0, 0.5]], "relaxed_in": "r²SCAN", "starting_structure": "a calculated one from the Alexandria database"}, "values": {"sites": {"Nb": {"Vzz_1e21_V_per_m2": 0.86, "asymmetry": 0.83, "Vzz_axis": "towards a neighbouring Mo", "isotope": "93Nb", "quadrupole_coupling_size_MHz": 6.62, "highest_NQR_line_MHz": 1.04}, "W1": {"Vzz_1e21_V_per_m2": 3.31, "asymmetry": 0.82}, "W2": {"Vzz_1e21_V_per_m2": 3.0, "asymmetry": 0.22}, "Mo": {"Vzz_1e21_V_per_m2": 2.21, "asymmetry": 0.27, "isotope": "95Mo", "quadrupole_coupling_size_MHz": 1.18, "highest_NQR_line_MHz": 0.348}}}, "ground_state": {"method": "r²SCAN", "program": "dft", "energy_above_hull_meV_per_atom": 7, "magnetic_order": "none"}, "notes_on_the_results": {"notes": ["At Nb, a coarser mesh of k-points changes the gradient by 16%.", "By Löwdin's projections, Nb's d orbitals hold 4.36 electrons, and dxy + dx²−y² − (dxz + dyz)/2 − dz² is +0.04, with z along the axis of Vzz. These counts move charge from anions to cations, so they compare only between sites with like neighbours, and to about 0.03 electron. A positive imbalance makes Vzz more positive, but uneven p orbitals, which aren't counted, often outweigh it.", "At W1, W2 and Mo, a coarser mesh of k-points may change the gradient by up to a quarter, or by 0.04 × 10²¹ V/m² where it is small.", "Where the asymmetry is near 1, Vzz's sign and axis say little."]}, "run_times": {"this_property": ["r²SCAN single point with electric field gradients, 2 runs (6 atoms): 13 s (1,920 k-points) and 24 s (3,888 k-points) on 16 vCPUs (AMD EPYC).", "r²SCAN single point (6 atoms, 972 k-points): 42 s on 4 vCPUs (AMD EPYC).", "Together these used 13 vCPU-minutes."]}}